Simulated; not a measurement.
{"formula": "C16H18O2", "space_group": "Fdd2", "property": "refractive index and optical absorption", "method": {"name": "r²SCAN+rVV10 by independent particles, moved to HSE06's gap, without excitons, local fields, phonons or spin–orbit coupling", "program": "dft", "known_error": "In our tests on three crystals of molecules or rare-gas atoms the refractive index was 6 to 9% too high, partly because their relaxed cells are denser than the measured ones."}, "notes": ["Local fields, which are strong in a molecule or a molecular ion, would lower the index most along its bonds, and can halve the birefringence, though they hardly changed a carbonate's.", "The onsets rest on HSE06's gap, which is too narrow in such crystals, and leave out excitons, which lower a real edge and so take back much of that error, or reverse it. In our two tests, that gap lay 0.3 and 0.4 eV above the measured edge of absorption.", "The remaining notes are on the crystal's structure and ground state.", "In a crystal of molecules, the gap in r²SCAN+rVV10 was typically 35 to 45% narrower than by G₀W₀ in our tests."], "values": {"refractive_index_at_long_wavelengths": 1.75, "electronic_permittivity": 3.06, "refractive_index_at_589_nm": 1.8, "refractive_index_at_589_nm_by_polarisation": {"along a": 1.92, "along b": 1.65, "along c": 1.81}, "birefringence_at_long_wavelengths": 0.236, "birefringence_at_589_nm": 0.275, "abbe_number": 20, "onset_of_direct_absorption_at_1_per_μm_eV": 4.33, "onset_above_band_gap_eV": 0.03, "onset_of_direct_absorption_at_10_per_μm_eV": 4.34, "direct_absorption_at_589_nm_per_μm": 0, "efficiency_of_an_ideal_solar_cell_0.5_μm_thick_by_direct_absorption_percent": 0.0}, "structure": {"cell": {"a": 15.108, "b": 19.649, "c": 8.575}, "sites": [["C", "16b", 0.0268, 0.1921, 0], ["C", "16b", 0.046, 0.4875, 0.2421], ["C", "16b", 0.0569, 0.3944, 0.8743], ["C", "16b", 0.0614, 0.2301, 0.1227], ["C", "16b", 0.0672, 0.3325, 0.5034], ["C", "16b", 0.0803, 0.447, 0.1206], ["C", "16b", 0.0818, 0.1755, 0.8744], ["C", "16b", 0.1012, 0.002, 0.8676], ["H", "16b", 0.0012, 0.3883, 0.7951], ["H", "16b", 0.0198, 0.243, 0.2212], ["H", "16b", 0.0553, 0.1448, 0.7803], ["H", "16b", 0.0709, 0.3855, 0.5417], ["H", "16b", 0.0746, 0.0328, 0.9616], ["H", "16b", 0.0828, 0.3443, 0.9062], ["H", "16b", 0.097, 0.3315, 0.3874], ["H", "16b", 0.1093, 0.4239, 0.8178], ["H", "16b", 0.1075, 0.3023, 0.5833], ["O", "16b", 0.0227, 0.4295, 0.0063]], "relaxed_in": "r²SCAN+rVV10", "starting_structure": "a measured one from the Crystallography Open Database"}, "ground_state": {"method": "r²SCAN+rVV10", "program": "dft", "energy_above_hull_meV_per_atom": 162, "magnetic_order": "none"}, "notes_on_the_results": {"notes": ["Every transition is moved up by 0.75 eV, which makes the least direct gap 4.33 eV, as in HSE06. The band gap in HSE06 is 4.30 eV, and without phonons nothing is absorbed between the two.", "The transition across r²SCAN+rVV10's least direct gap, at Γ, is allowed: its Kane energy 2|p|²/m is 1.37 eV, as a mean over polarisations (4.1 along a, 0.00 along b and 0.00 along c).", "The polarisations' onsets lie close together: their spread, from where one reaches 1 per μm to where all do, is 0.06 eV.", "Up to 11 eV, the mean ε₂, smoothed by 0.1 eV, has peaks of 2.9 at 4.5 eV, 3.7 at 5.4 eV and 1.6 at 6.9 eV."]}, "run_times": {"this_property": ["HSE06 single point with band energies (72 atoms, 12 k-points, bands at 4 k-points): 53 s on 16 vCPUs (Intel Xeon).", "r²SCAN+rVV10 single point with independent-particle optics (72 atoms, 32 k-points, 16-point k-mesh for the optics, 256 bands, k·p interpolation between the k-points): 71 s on 16 vCPUs (AMD EPYC).", "r²SCAN+rVV10 single point with independent-particle optics (72 atoms, 32 k-points, 1 k-point for the optics, 105 empty bands): 52 s on 16 vCPUs (Intel Xeon).", "Together these used 47 vCPU-minutes."]}}